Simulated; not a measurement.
{"formula": "Ba2PdZn3Ge4", "space_group": "P-4m2", "property": "electric field gradients and quadrupole couplings", "method": {"name": "r²SCAN", "program": "our DFT code", "known_error": "In our tests on 74 crystals, 83 quadrupole couplings of various elements lay typically 10% from the measured ones, and within 25% four times in five, though small ones can be far off."}, "notes": ["The gradients are for atoms at rest. Vzz is the tensor's principal value of largest size. A coupling is the size of eQVzz/h, for the isotope's tabulated quadrupole moment Q (Stone, IAEA, INDC(NDS)-0833, 2021). A site's number counts its element's sites in the structure's order.", "The gradient at Pd is what is left of large parts that cancel. In our repeats of gradients over 0.3 × 10²¹ V/m² that passed our other checks, our DFT code's and VASP's sizes differed by over a quarter at 3 of 36 sites of Pd and 12 of 55 of Pt."], "caution": "Some of these results are doubtful; see the notes after them.", "values": {"sites": {"Ba": {"Vzz_1e21_V_per_m2": -2.3, "asymmetry": 0.12, "isotope": "137Ba", "quadrupole_coupling_size_MHz": 13.1, "highest_NQR_line_MHz": 6.58}, "Pd": {"Vzz_1e21_V_per_m2": 1.75, "asymmetry": 0.0, "isotope": "105Pd", "quadrupole_coupling_size_MHz": 27.9, "highest_NQR_line_MHz": 8.38}, "Zn1": {"Vzz_1e21_V_per_m2": -0.65, "asymmetry": 0.0, "Vzz_axis": "along c", "isotope": "67Zn", "quadrupole_coupling_size_MHz": 1.91, "highest_NQR_line_MHz": 0.574}, "Zn2": {"Vzz_1e21_V_per_m2": -0.51, "asymmetry": 0.49, "Vzz_axis": "along c (towards a neighbouring Ge)", "isotope": "67Zn", "quadrupole_coupling_size_MHz": 1.5, "highest_NQR_line_MHz": 0.431}, "Ge1": {"Vzz_1e21_V_per_m2": -14.8, "asymmetry": 0.0, "isotope": "73Ge", "quadrupole_coupling_size_MHz": 69.9, "highest_NQR_line_MHz": 11.7}, "Ge2": {"Vzz_1e21_V_per_m2": -12.6, "asymmetry": 0.0, "isotope": "73Ge", "quadrupole_coupling_size_MHz": 59.7, "highest_NQR_line_MHz": 9.95}, "Ge3": {"Vzz_1e21_V_per_m2": 2.75, "asymmetry": 0.62, "isotope": "73Ge", "quadrupole_coupling_size_MHz": 13.0, "highest_NQR_line_MHz": 2.1}}}, "structure": {"cell": {"a": 4.519, "c": 10.546}, "sites": [["Ba", "2g", 0, 0.5, 0.2488], ["Pd", "1a", 0, 0, 0], ["Zn", "1b", 0.5, 0.5, 0], ["Zn", "2g", 0, 0.5, 0.6288], ["Ge", "1c", 0.5, 0.5, 0.5], ["Ge", "1d", 0, 0, 0.5], ["Ge", "2g", 0, 0.5, 0.8792]], "relaxed_in": "r²SCAN", "starting_structure": "a calculated one from the Alexandria database"}, "ground_state": {"method": "r²SCAN", "program": "our DFT code", "energy_above_hull_meV_per_atom": 63, "magnetic_order": "none"}, "notes_on_the_results": {"notes": ["At Ba, Pd, Ge1, Ge2 and Ge3, a coarser mesh of k-points may change the gradient by up to a quarter, or by 0.04 × 10²¹ V/m² where it is small."]}, "run_times": {"this_property": ["Our DFT code, r²SCAN single point with electric field gradients (10 atoms, 1,960 k-points): 30 s on 16 vCPUs (AMD EPYC).", "Our DFT code, r²SCAN single point with electric field gradients (10 atoms, 864 k-points): 39 s on 4 vCPUs (AMD EPYC).", "Together these used 11 vCPU-minutes."]}}